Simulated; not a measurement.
{"formula": "CrFeRu2", "space_group": "Amm2", "property": "plasma frequency and Fermi velocity", "method": {"name": "r²SCAN", "program": "The DFT code and BoltzTraP2 26.3.1", "known_error": "In our tests on 28 metals, its plasma frequencies missed the measured ones by 13% in the median and were mostly too high, most of all in the magnets Fe and FeSn, at 1.7 and 2.6 times the measured."}, "notes": ["BoltzTraP2 interpolated the bands from 1477 irreducible k-points. The sums over the Fermi surface are at 300 K, without spin–orbit coupling, averaged over magnetic domains. The plasma frequency is Drude's, unscreened. All electrons are taken to have one mean free path λ, which isn't calculated. Correlations that make electrons heavier are left out.", "These are the figures of the magnetic order that is given, and can change much with that order.", "The remaining notes are on the crystal's structure and ground state.", "r²SCAN puts the magnetic metals Cr, Fe and Co too low in energy beside many of their compounds, so one that has been made can seem unstable, most of all where that element is among its competing phases.", "r²SCAN can give a metal moments that are too large, or that the real one lacks, and can choose the wrong order."], "caution": "The crystal's structure or ground state is in some doubt; see the notes after the results.", "values": {"plasma_frequency_eV": 3.0, "rms_fermi_velocity_1e5_m_per_s": 2.16, "resistivity_times_mean_free_path_1e-16_ohm_m2": 13.2, "lowest_plasma_frequency_eV": 2.14, "highest_plasma_frequency_eV": 3.96, "resistivity_times_mean_free_path_along_best_axis_1e-16_ohm_m2": 8.06, "resistivity_times_mean_free_path_along_worst_axis_1e-16_ohm_m2": 24.1}, "structure": {"cell": {"a": 4.035, "b": 2.648, "c": 9.687}, "sites": [["Cr", "2a", 0, 0, 0], ["Fe", "2b", 0.5, 0, 0.1297], ["Ru", "2a", 0, 0, 0.7432], ["Ru", "2b", 0.5, 0, 0.3894]], "relaxed_in": "r²SCAN", "starting_structure": "a calculated one from the Alexandria database"}, "ground_state": {"method": "r²SCAN", "program": "dft", "energy_above_hull_meV_per_atom": 166, "magnetic_order": "antiferromagnetic"}, "notes_on_the_results": {"notes": ["The plasma frequency is 3.96 eV along b, 2.60 along a and 2.14 along c, with a root mean square of 3.00. On their own k-mesh, these sums have 0.96 states per eV and atom at the Fermi level.", "The resistivity times λ is 8.06 × 10⁻¹⁶ Ω m² along b, 16.0 along a and 24.1 along c, with a harmonic mean of 13.2.", "The remaining notes are on the crystal's structure and ground state.", "Another structure of this formula, one built by analogy in space group Fm-3m, lies 57 meV per atom below the crystal.", "In its magnetic order, a distortion strains the crystal by up to 0.7% and shifts atoms by up to 0.02 Å, which is averaged out in the structure that is given."]}, "run_times": {"this_property": ["r²SCAN single point with band energies, 7 runs (8 atoms, 864 k-points, spin-polarised): from 31 s (bands at 217 k-points) to 2.0 min (bands at 493 k-points) on 16 vCPUs (Intel Xeon), summing to 6.8 min.", "BoltzTraP2, band interpolation and Boltzmann transport, 3 runs (8 atoms, 14 bands): from 8 s (217 irreducible k-points) to 18 s (1,477 irreducible k-points) on 4 vCPUs (AMD EPYC), summing to 38 s.", "Together these used 1.8 vCPU-hours."]}}